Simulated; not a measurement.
{"formula": "Hf2Rh3Pt3", "space_group": "Pmmm", "property": "electric field gradients and quadrupole couplings", "method": {"name": "r²SCAN", "program": "dft", "known_error": "These runs use's own PAW data, which differ from the ground state's."}, "notes": ["The gradients are for atoms at rest. Vzz is the tensor's principal value of largest size. A coupling is the size of eQVzz/h, for the isotope's tabulated quadrupole moment Q (Stone, IAEA, INDC(NDS)-0833, 2021). A site's number counts its element's sites in the structure's order.", "Spin–orbit coupling is left out, which can move the gradients at and beside Hf and Pt. In our tests it moved some heavy elements' by next to nothing, and Bi's in Bi₂Se₃ by over half."], "caution": "Some of these results are doubtful; see the notes after them.", "values": {"sites": {"Hf": {"Vzz_1e21_V_per_m2": 1.09, "asymmetry": 0.73, "isotope": "177Hf", "quadrupole_coupling_size_MHz": 88.5, "highest_NQR_line_MHz": 17.9}, "Rh1": {"Vzz_1e21_V_per_m2": -3.62, "asymmetry": 0.13}, "Rh2": {"Vzz_1e21_V_per_m2": -3.05, "asymmetry": 0.03}, "Rh3": {"Vzz_1e21_V_per_m2": -3.07, "asymmetry": 0.13}, "Pt1": {"Vzz_1e21_V_per_m2": -7.75, "asymmetry": 0.39, "Vzz_axis": "along a"}, "Pt2": {"Vzz_1e21_V_per_m2": -7.18, "asymmetry": 0.19, "Vzz_axis": "along c"}}}, "structure": {"cell": {"a": 3.956, "b": 4.001, "c": 7.82}, "sites": [["Hf", "2q", 0, 0, 0.2452], ["Rh", "1b", 0.5, 0, 0], ["Rh", "1d", 0.5, 0, 0.5], ["Rh", "1e", 0, 0.5, 0], ["Pt", "1g", 0, 0.5, 0.5], ["Pt", "2t", 0.5, 0.5, 0.2484]], "relaxed_in": "r²SCAN", "starting_structure": "a calculated one from the Alexandria database"}, "ground_state": {"method": "r²SCAN", "program": "dft", "energy_above_hull_meV_per_atom": 0, "magnetic_order": "none"}, "notes_on_the_results": {"notes": ["By Löwdin's projections in the DFT code, Pt1's d orbitals hold 8.89 electrons, and dxy + dx²−y² − (dxz + dyz)/2 − dz² is +0.02, with z along the axis of Vzz; Pt2's d orbitals hold 8.87 electrons, and dxy + dx²−y² − (dxz + dyz)/2 − dz² is +0.02, with z along the axis of Vzz. These counts move charge from anions to cations, so they compare only between sites with like neighbours, and to about 0.03 electron. A positive imbalance makes Vzz more positive, but uneven p orbitals, which aren't counted, often outweigh it.", "The gradient at Pt1 and Pt2 is what is left of large parts that cancel.", "At Hf, Rh1, Rh2 and Rh3, a coarser mesh of k-points may change the gradient by up to a quarter, or by 0.04 × 10²¹ V/m² where it is small.", "We haven't compared a gradient at Pt1 and Pt2 with measurement, so the known error doesn't cover it."]}, "run_times": {"this_property": ["r²SCAN single point with electric field gradients (8 atoms, 3,150 k-points): 4.2 min on 4 vCPUs (Intel Xeon).", "r²SCAN single point with electric field gradients on a coarser k-mesh as a check (8 atoms, 1,408 k-points): 2.5 min on 4 vCPUs (Intel Xeon).", "r²SCAN single point (8 atoms, 700 k-points): 47 s on 4 vCPUs (AMD EPYC).", "Together these used 30 vCPU-minutes."]}}